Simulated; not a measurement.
{"formula": "InGaSe3", "space_group": "P6_1", "property": "refractive index and optical absorption", "method": {"name": "r²SCAN+rVV10 by independent particles, moved to HSE06's gap, without excitons, local fields, phonons or spin–orbit coupling", "program": "dft", "known_error": "In our tests on 54 crystals with direct gaps over 1.2 eV, it missed the refractive index measured below the gap by 3% on average, while Abbe numbers were about a quarter too high, and absorption near the edge was often only half the measured."}, "notes": ["The onsets share the error of HSE06's gap. In our tests on 150 semiconductors to which it gave 1 to 4 eV, HSE06 missed the measured gap by 0.3 eV on average, and was up to about 1 eV too narrow in ionic ones.", "The remaining notes are on the crystal's structure and ground state.", "The gap in r²SCAN+rVV10 is typically 20 to 30% too narrow, by our tests."], "caution": "Some of these results are doubtful; see the notes after them.", "structure": {"cell": {"a": 6.997, "c": 18.781}, "sites": [["In", "6a", 0.0072, 0.3345, 0], ["Ga", "6a", 0.0134, 0.3285, 0.6382], ["Se", "6a", 0.0194, 0.7208, 0.0091], ["Se", "6a", 0.0241, 0.6469, 0.3498], ["Se", "6a", 0.0527, 0.3694, 0.1515]], "relaxed_in": "r²SCAN+rVV10", "starting_structure": "a calculated one from the Materials Project"}, "values": {"refractive_index_at_long_wavelengths": 2.63, "electronic_permittivity": 6.92, "refractive_index_at_589_nm": 2.88, "refractive_index_at_589_nm_by_polarisation": {"across c": 2.91, "along c": 2.82}, "birefringence_at_long_wavelengths": 0.055, "birefringence_at_589_nm": 0.082, "abbe_number": null, "onset_of_direct_absorption_at_1_per_μm_eV": 2.44, "onset_above_band_gap_eV": 0.11, "onset_of_direct_absorption_at_10_per_μm_eV": 3.05, "direct_absorption_at_589_nm_per_μm": 0, "efficiency_of_an_ideal_solar_cell_0.5_μm_thick_by_direct_absorption_percent": 13.3}, "ground_state": {"method": "r²SCAN+rVV10", "program": "dft", "energy_above_hull_meV_per_atom": 0, "magnetic_order": "none"}, "notes_on_the_results": {"notes": ["Every transition is moved up by 0.46 eV, which makes the least direct gap 2.33 eV, as in HSE06. That is also its band gap.", "The transition across r²SCAN+rVV10's least direct gap, at Γ, is allowed: its Kane energy 2|p|²/m is 1.98 eV, as a mean over polarisations (0.00 across c and 6.0 along c). Another strong transition lies only 0.11 eV higher, and isn't counted.", "Some polarisation reaches 1 per μm at 2.37 eV, and at 2.45 eV all of them do, a spread of 0.08 eV. By axis, it is first reached at 2.45 eV across c and 2.37 eV along c.", "Up to 9 eV, the mean ε₂, smoothed by 0.1 eV, has peaks of 8.2 at 4.2 eV and 10 at 5.8 eV.", "The mean index rises by 0.2790 from 656 to 486 nm, for an Abbe number of 6.7, which doesn't count, since the crystal absorbs at or near those wavelengths.", "Sunlight (AM1.5G) offers 8.5 mA/cm² above the band gap of 2.33 eV, of which a film 500 nm thick on a mirror, with no reflection at its front, absorbs 7.1. With only the radiative loss of a perfect absorber with that gap, a film's efficiency would be 13.3%.", "Spin–orbit coupling, which is left out, narrows the band gap by 0.08 eV, and may move the onsets by as much."]}, "run_times": {"this_property": ["HSE06 single point with band energies (30 atoms, 18 k-points, bands at 2 k-points): 1.7 min on 32 vCPUs (AMD EPYC).", "r²SCAN+rVV10 single point with independent-particle optics (30 atoms, 32 k-points, 365 bands, k·p interpolation between the k-points): 51 s on 16 vCPUs (AMD EPYC).", "r²SCAN+rVV10 single point with independent-particle optics (30 atoms, 32 k-points, 1 k-point for the optics, 53 empty bands): 33 s on 16 vCPUs (AMD EPYC).", "Together these used 77 vCPU-minutes."]}}